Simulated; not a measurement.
{"step": "Al(CH3CH(CH2)CH3)3F* → Al(CH3CH(CH2)CH3)3* + F*", "abbreviations": {"CH3CH(CH2)CH3": "isobutyl, C4H9"}, "face": "D0₂₃-ZrAl₃(110)", "about": "Part of a network of reactions for the thermal atomic layer deposition of ZrAl3 on itself. The slab was cut from the crystal at rev-vdW-DF2's lattice (a = 4.007, c = 17.296 Å), and is 8.6 Å thick, with its lowest 57% of atoms held and Al outermost. In rev-vdW-DF2 it had the lowest surface energy of 26 endings of 5 low-index faces that aren't polar, each in its smallest cell, at chemical potentials midway between those of the film's equilibria with its two neighbouring solids. In rev-vdW-DF2's tests of this slab with Cl, CO and an adatom, a finer k-mesh than the energies' moved an energy of adsorption by up to 0.03 eV (1.9%), a wider cell (where the site was the same) by 0.01 eV (0.7%), and more held layers by 0.05 eV (3.6%), where the percentages are of those energies' mean size. The film is taken to be this form of the crystal, though it may grow in another, or be amorphous.", "method": "Plane-wave PAW DFT in our DFT code. rev-vdW-DF2 made the structures and vibrations, from starts that learned potentials proposed, and r²SCAN+rVV10, optB88-vdW and RPBE are single points on those structures. optB88-vdW is close kin to rev-vdW-DF2, so their agreement shows little, and RPBE has no dispersion, so it binds large fragments too weakly. A star marks what is adsorbed. Each fragment is alone in its cell on a clean face, where a film that grows is crowded and rough. Energies are electronic, with no zero-point energy unless they say so. The slab is Al110Zr30, with its lowest 80 atoms held, in a cell of 2.45 nm² by 27.5 Å, with a dipole correction. Its k-mesh is 2×2 shifted for structures and 2×2 shifted for energies, which are extrapolated from a Gaussian smearing of 0.2 eV. Each energy had a search for lower electronic states. rev-vdW-DF2's also tested for a magnet, and the other methods have spin only where it found one. Wavenumbers are with the slab held still, so by the reduced mass the stretch of a bond to one of its atoms is too low, by up to about half where that atom is much the lighter. Reactants and products are each at their lowest found, and apart, from runs that aren't among those timed here. For a metal complex that any cycle doses, a whole silane, H2, O2, O3 and N2O, that is only among the forms in which it lands from the gas. Atoms count as bonded within 1.22 times the sum of their covalent radii plus 0.1 Å, and hollows of different stacking aren't told apart.", "search": "The learned potential PET-MAD began 18 scans and 40 guesses with the bonds half made, and refined the lowest, which it also tried at 24 other places. Another learned potential climbed from 32 copies of the lowest tops. DFT tried 4 of the lowest paths, and a lower one may exist. Moves between sites and conformers are taken to be faster than the step. One calculator jumped between all these structures, which is the likely cause of any warning on its trajectory's energy.", "known_errors": ["Against 15 barriers of small molecules on Ru, Rh, Ir and NiAl, derived from measurements (three are those of functionals that match molecular beams, one of them RPBE), the mean absolute error was 0.41 eV (46% of the mean size) in rev-vdW-DF2, 0.50 (55%) in r²SCAN+rVV10, 0.35 (39%) in optB88-vdW and 0.16 (18%) in RPBE. On average rev-vdW-DF2 put the 7 from the gas 0.56 eV (77%) too low, the 5 splittings on the surface 0.29 eV (31%) too low and the 3 recombinations 0.28 eV (22%) too high. In rev-vdW-DF2, 29 differences between them of over 0.2 eV (0.87 on average) were 58% off, and 86% had the right sign. So rev-vdW-DF2 missed our pass mark (0.2 eV and 25%, with differences under 50% off and 85% right in sign). RPBE met it. Trends between faces are barely tested. No measured case had a halogen, a precursor or a large ligand, or was on Mo or a silicide.", "In all 26 whole reactions that were checked against tabulated enthalpies (of metal halides, carbonyls and RuO₄), all four methods put the way from the gaseous precursor to the film too far uphill, by a mean 1.6 to 1.9 eV a molecule (47% to 57% of the mean size). Their spread doesn't show this error, and how it's shared among the steps is unknown.", "A random 162 steps were searched again on PET-MAD alone, about three times as hard and from another seed. In rev-vdW-DF2 its top was over 0.1 eV lower (about 14% of a typical barrier) in 24, and that much higher in 11. Only 10 of the lower ones were converged saddles that lead to the products, and those were at most 0.5 eV lower.", "As a test of the program alone, VASP made r²SCAN+rVV10 single points on the same structures for 1099 steps of smaller fragments without spin. Its barriers differed from our DFT code's by a mean 0.004 eV (0.6% of their mean size), and by at most 0.03."], "outcome": "On the lowest proposed path DFT couldn't converge this step's saddle, so the barrier is only an estimate, which may be too high or too low. The top is no stationary point: DFT relaxed it with its reacting coordinates held where PET-MAD's path was highest, and with springs on any other bond within the adsorbate that was about to part. ", "in_rev-vdW-DF2": {"apart": {"Al(CH3CH(CH2)CH3)3F*": "C to 1 Al; F to 1 Al", "F*": "F to 2 Al"}, "at_the_top": {"bonds_to_the_slab_Å": {"F41–Al(s)": [1.9, 1.99]}, "own_bonds_Å": {"Al1–C2": 1.98, "C2–C5": 1.54, "C5–C7": 1.53, "C5–C11": 1.53, "Al1–C15": 1.98, "C15–C18": 1.54, "C18–C20": 1.53, "C18–C24": 1.53, "Al1–C28": 2.03, "C28–C31": 1.54, "C31–C33": 1.53, "C31–C37": 1.53}, "bader_charge_e": -1.13, "bader_charges_e": {"Al1": 2.21, "C2": -0.68, "C5": 0.09, "C7": 0.02, "C11": 0.02, "C15": -0.68, "C18": 0.08, "C20": 0.02, "C24": 0.02, "C28": -0.69, "C31": 0.09, "C33": 0.02, "C37": 0.02, "F41": -0.99}, "work_function_eV": {"clean": 4.21, "with_it": 4.06}, "largest_move_of_a_slab_atom_Å": 0.13}}, "notes": ["Al(CH3CH(CH2)CH3)3* has no energy, as it relaxed to Al(CH3CH(CH2)CH3)* + 2 CH3CH(CH2)CH3*.", "Whatever has over nine atoms other than H is in a wider cell than the rest. Each energy is taken against its own cell's clean slab."], "run_times": ["a search for a fragment's poses with the learned potential PET-MAD (181 atoms): 1,618 s on 16 vCPUs (AMD EPYC).", "a search for a step's saddles with the learned potential PET-MAD (181 atoms): 4,581 s on 16 vCPUs (Intel Xeon).", "rev-vdW-DF2 search for a saddle and its ends in our DFT code, with the learned potential PET-MAD choosing the steps (181 atoms): 5,812 s on 16 vCPUs (Intel Xeon).", "rev-vdW-DF2 relaxation of a slab in our DFT code (140 atoms): 65 s on 16 vCPUs (AMD EPYC).", "rev-vdW-DF2 single point on a slab in our DFT code, with a search for lower electronic states, 3 runs (140 to 181 atoms): 54 to 517 s each on 16 vCPUs (AMD EPYC).", "r²SCAN+rVV10 single point on a slab in our DFT code, with a search for lower electronic states, 2 runs (140 to 181 atoms): 318 to 363 s each on 16 vCPUs (Intel Xeon).", "optB88-vdW single point on a slab in our DFT code, with a search for lower electronic states, 2 runs (140 to 181 atoms): 85 to 87 s each on 16 vCPUs (AMD EPYC, Intel Xeon).", "RPBE single point on a slab in our DFT code, with a search for lower electronic states, 2 runs (140 to 181 atoms): 33 to 70 s each on 16 vCPUs (AMD EPYC).", "searches for saddles and their ends with a learned potential, and not DFT (181 atoms): 11 s on one shared H100.", "rev-vdW-DF2 force constants of an adsorbate by finite differences in our DFT code, 7 runs (181 atoms): 996 to 2,790 s each on 16 vCPUs (AMD EPYC, Intel Xeon)."]}